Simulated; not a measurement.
{"formula": "ScPtSb", "space_group": "F-43m", "property": "pair of antisites", "of": {"defect": "Sb and Sc on each other's sites", "charge": 0}, "method": {"name": "r²SCAN supercell, relaxed in a fixed cell", "program": "dft", "known_error": "It wasn't checked against measurement; in our tests larger cells changed it by up to 0.52 eV, and may change it by more where the two atoms aren't neighbours or leave their sites."}, "notes": ["Two nearby atoms of unlike elements, from among Pt, Sb and Sc, were exchanged in a supercell of 60 atoms that repeats every 11.9 Å, and all atoms were relaxed in the fixed cell.", "Only the neutral defect was calculated, though in a crystal with a gap a charged one may cost less.", "The values leave out spin–orbit coupling.", "The remaining notes are on the crystal's structure and ground state.", "With spin–orbit coupling a gap in r²SCAN is usually too narrow, so it needn't be nearer the real one than the gap without."], "caution": "The crystal's structure or ground state is in some doubt; see the notes after the results.", "structure": {"cell": {"a": 6.352}, "sites": [["Sc", "4a", 0, 0, 0], ["Pt", "4c", 0.25, 0.25, 0.25], ["Sb", "4b", 0.5, 0.5, 0.5]], "relaxed_in": "r²SCAN", "starting_structure": "a calculated one from the Materials Project"}, "values": {"energy_to_exchange_two_nearby_atoms_eV": 4.89}, "ground_state": {"method": "r²SCAN", "program": "dft", "energy_above_hull_meV_per_atom": 0, "magnetic_order": "none"}, "notes_on_the_results": {"notes": ["The cheapest pair that stays exchanged is Sb–Sc (3.18 Å), whose exchange takes 4.89 eV.", "The mean distance to the atoms that were nearest to each site goes from 2.75 to 2.69 Å with Sc on Sb's site (4 Pt) and from 2.75 to 2.71 Å with Sb on Sc's site (4 Pt).", "The crystal's gap in r²SCAN is 0.75 eV, and the swap leaves 2.0 empty states about 0.1 eV above the valence band.", "A learned potential (PET-OMat) gave DFT its first guesses, and found no other low minimum by pushing the atoms around this pair, leaving aside any in which it goes back. Also relaxed: Pt–Sb (5.27 Å), 2.64 eV higher. Pt–Sb (2.75 Å) and Pt–Sc (2.75 Å) don't count, since on relaxing one of the two atoms goes back to its own site. But the exchange of Pt–Sb (2.75 Å) then leaves another defect, with an atom of Pt 2.9 Å from the nearest Pt site. That takes only about 3.6 eV, on the relaxation's k-points and with no further check, so the crystal may disorder more easily than its swap suggests. A further pair was relaxed only with that potential, which puts Pt–Sc (5.27 Å) higher, though it can misrank them.", "The remaining notes are on the crystal's structure and ground state.", "Without spin–orbit coupling, a narrow gap in r²SCAN of a compound of Sb, Te, Hg or Tl can be too wide as well as too narrow."]}, "run_times": {"this_property": ["The learned potential PET-OMat, relaxations of a supercell with an antisite pair, 2 runs (60 atoms): 37 s (2 defect positions) and 55 s (3 defect positions) on 16 vCPUs.", "r²SCAN relaxation in a fixed cell, 6 runs (60 atoms, 2×2×2 k-mesh): from 37 s (4 steps) to 2.4 min (17 steps) on 16 vCPUs (AMD EPYC), summing to 7.2 min.", "r²SCAN single point, 10 runs (60 atoms): from 58 s (32 k-points) to 2.7 min (2×2×2 k-mesh, spin-polarised) on 16 vCPUs (AMD EPYC), summing to 14 min.", "r²SCAN single point, 2 runs (3 atoms): 5 s (160 k-points) and 7 s (640 k-points) on 4 vCPUs (AMD EPYC).", "Together these used 6.1 vCPU-hours.", "Its runs, timed or not, include those on the perfect crystal."]}}